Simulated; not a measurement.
{"formula": "SrLaPt2In4", "space_group": "Amm2", "property": "orbital make-up of the electronic states", "method": {"name": "r²SCAN, with Löwdin's projections of the states", "program": "our DFT code", "known_error": "In our tests on 61 crystals, our DFT code and VASP agreed within 0.05 eV on a centre and 1 point on a share nine times in ten, but another choice of orbitals often changes a share by 10 to 60% of itself, and typically moves a centre by 0.1 eV, or by 0.3 for an early metal's d and 0.7 for a metal's p."}, "notes": ["Our DFT code projects the states on free atoms' orbitals, made orthogonal by Löwdin's method, and our own script averages over energy, so counts and shares are approximate.", "A shell's centre is the mean energy of the middle 80% of its filled states, over all its element's atoms, and its marks are the means around their 10% and 90% points. Its count includes its share of the bonds, so a formally empty shell has one too.", "Energies are from the Fermi level, and states are counted down to −12 eV, or −17 for La 5d, In 5s and In 5p. A shell may have gaps between its marks, so its centre is a mean and needn't be a level. Weight in a distant band can pull a mark far out, and the centre too.", "Densities of states are of both spins, and are converged to about 5%, except beside narrow peaks and in dips. Those at the Fermi level are averaged over about 0.1 eV, so beside a steep edge they take in its tail.", "The rest of the states lies in shells that aren't named, such as most elements' outer s, or in no orbital, as between the atoms. Most metals' empty p shells aren't projected on, so their neighbours' counts and shares take in part of that weight.", "The empty d shell of Sr is projected on for the shares, and not for the counts.", "The d shells of Sr and La are wide enough to take in part of the neighbours' states, so their weight in the filled states and at the Fermi level can be too high.", "The f shell of La is empty in the free atom, so its count is mixed in from other states, and its weight in the filled states and at the Fermi level depends much on the projection.", "These states are calculated without spin–orbit coupling, which would split In 5p and Pt 5d."], "values": {"filled_shells": {"La 5d": {"electrons_per_atom": 2.1, "centre_eV": -2.55, "lower_mark_eV": -6.3, "upper_mark_eV": -0.3}, "La 4f": {"electrons_per_atom": 0.2, "centre_eV": -1.84, "lower_mark_eV": -4.2, "upper_mark_eV": -0.3}, "Pt 5d": {"electrons_per_atom": 9.1, "centre_eV": -3.35, "lower_mark_eV": -4.5, "upper_mark_eV": -2.1}, "In 5s": {"electrons_per_atom": 1.2, "centre_eV": -5.79, "lower_mark_eV": -8.1, "upper_mark_eV": -1.7}, "In 5p": {"electrons_per_atom": 2.2, "centre_eV": -2.81, "lower_mark_eV": -6.5, "upper_mark_eV": -0.5}}, "states_at_the_fermi_level_per_eV_per_atom": 0.57, "mean_states_per_eV_per_atom_in_ranges_from_the_fermi_level": {"−1.5 to 0 eV": 0.47, "−0.3 to 0 eV": 0.5, "0 to 0.3 eV": 0.54, "0 to 1.5 eV": 0.44}, "shares_at_the_fermi_level_percent": {"In 5p": 44, "La 5d": 22, "Sr 4d": 9, "Pt 5d": 8, "In 5s": 6, "La 4f": 2, "the rest": 8}, "states_at_the_fermi_level_per_eV_per_atom_of_its_element": {"Sr 4d": 0.43, "La 5d": 1.01, "La 4f": 0.082, "Pt 5d": 0.18, "In 5s": 0.07, "In 5p": 0.51}}, "structure": {"cell": {"a": 7.796, "b": 4.534, "c": 10.926}, "sites": [["Sr", "2a", 0, 0, 0], ["La", "2b", 0.5, 0, 0.1326], ["Pt", "2a", 0, 0, 0.282], ["Pt", "2b", 0.5, 0, 0.8509], ["In", "4c", 0.1967, 0, 0.7146], ["In", "4c", 0.3024, 0, 0.4193]], "relaxed_in": "r²SCAN", "starting_structure": "a calculated one from the Open Quantum Materials Database"}, "ground_state": {"method": "r²SCAN", "program": "our DFT code", "energy_above_hull_meV_per_atom": 11, "magnetic_order": "none"}, "notes_on_the_results": {"notes": ["Within 1.5 eV of the Fermi level the density of states, per eV and atom and averaged over about 0.1 eV, is highest (0.86) at the upper end of that range. Within 1.5 eV of the Fermi level it is lowest (0.24) at +0.75 eV."]}, "run_times": {"this_property": ["Our DFT code, r²SCAN single point with density of states, 2 runs (8 atoms, 405 k-points, 2,304-point k-mesh for the density of states): 58 to 67 s each on 16 vCPUs (AMD EPYC).", "Of these, the runs added for the analysis of the shells (methods run: r²SCAN) used 18 vCPU-minutes.", "Of these, the runs added for the analysis of the Fermi level (methods run: r²SCAN) used 15 vCPU-minutes.", "A calculation may also rest on runs that weren't added for it."]}}